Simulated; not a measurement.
{"formula": "SrFeIrP2", "space_group": "I-4m2", "property": "magnetocrystalline anisotropy and orbital moments", "method": {"name": "r²SCAN with spin–orbit coupling, in the projected form, by second variation, summed by tetrahedra", "program": "dft", "known_error": "On 20 ferromagnetic metals in our tests, given their measured structures and orders, it had the measured easy direction for 16 and the anisotropy constant within a factor of two for 10, but another order can reverse its sign. r²SCAN has no unique form for spins that can tilt. On 60 random magnets with small cells, in the DFT code but with smearing, older PAW data and coarser k-meshes, the spin–orbit part in its multicollinear form, which we trust less, differed from the projected form's by a median of 21%, and had the other sign for 6. In the projected form, second variation came within 10% of self-consistent runs for 56 of the 58 of those that had both."}, "notes": ["In the calculated order, spins are opposed in all of the Fe–Fe pairs at 3.95 Å and in none at 5.59 Å. The real crystal's pattern can be another.", "With so heavy an element, second variation can be a third off a self-consistent result.", "The anisotropy is for 0 K, and includes the dipolar energy. We haven't tested the orbital moments against measurements.", "The remaining notes are on the crystal's structure and ground state.", "r²SCAN puts the magnetic metals Cr, Fe and Co too low in energy beside many of their compounds, so one that has been made can seem unstable, most of all where that element is among its competing phases.", "r²SCAN can give a metal moments that are too large, or that the real one lacks, and can choose the wrong order."], "caution": "The crystal's structure or ground state is in some doubt; see the notes after the results.", "structure": {"cell": {"a": 3.95, "c": 11.642}, "sites": [["Sr", "2a", 0, 0, 0], ["Fe", "2c", 0, 0.5, 0.25], ["Ir", "2d", 0, 0.5, 0.75], ["P", "4e", 0, 0, 0.3527]], "relaxed_in": "r²SCAN", "starting_structure": "a calculated one from the Alexandria database"}, "values": {"anisotropy_constant_MJ_per_m3": 4.39, "anisotropy_energy_meV_per_magnetic_atom": 2.5, "easy_axis": "c", "hard_axis": "[1 −1 0]", "direction_is_clear_of_the_k_point_error": true, "orbital_moments_μB": {"spins along c": {"Fe": -0.025, "Ir": 0.008}, "spins along [110]": {"Fe": 0.072, "Ir": 0.016}}}, "ground_state": {"method": "r²SCAN", "program": "dft", "energy_above_hull_meV_per_atom": 74, "magnetic_order": "antiferromagnetic"}, "notes_on_the_results": {"notes": ["Spin–orbit coupling is added to the collinear state by second variation. In r²SCAN the spin moments within atomic spheres are Fe ±2.21 μB.", "The easiest direction is c. Spins along [110] cost 2.49 meV per magnetic atom more, and along [1 −1 0], the hardest, 5.34. The barrier between the first two is K = 4.39 MJ/m³, to within about 0.19 from the k-points and how they are summed. The order has less symmetry than the crystal, and this is for the domain whose spins are reversed by the shortest step along [1 −1 1] and kept by that along [111].", "In meV per magnetic atom, the energy along [110] less that along c is made of +2.69 from spin–orbit coupling in second variation with smearing, −0.21 from removing the smearing and +0.01 from the dipolar fields between the atoms (without a sample's shape). Half the change in each element's spin–orbit energy is Sr −0.01, Fe −0.53, Ir +3.39, P −0.06. That splits what two elements cause together equally between them, and would add up to the first part if second order were exact.", "Orbital moments are means over a site's atoms, projected on orthogonalised (Löwdin) atomic orbitals, in second variation, and positive where parallel to the atom's spin.", "The dipolar part is summed over the spin density of the run without spin–orbit coupling. It leaves out each atom's field on itself, taking an atom to be all the points that lie nearest to it.", "In its projected form, r²SCAN sees the spin density only along the direction that is being tested, so a tilt of the spins away from that direction has no exchange field.", "The finest k-mesh has 2,048 points. The directions' energies are summed on it by tetrahedra, which have no smearing but converge more slowly with the k-mesh. The density, the spin and orbital moments and the elements' shares have a Gaussian smearing of 0.1 eV. The PAW data and the cutoff, of 627 eV, are the defaults of the DFT code.", "The remaining notes are on the crystal's structure and ground state.", "In its magnetic order, a distortion strains the crystal by up to 0.5%, which is averaged out in the structure that is given."]}, "run_times": {"this_property": ["r²SCAN single point (10 atoms, 256 k-points, spin-polarised): 36 s on 4 vCPUs (Intel Xeon).", "NumPy and SciPy, dipolar sum over the spin density: 6 s on 4 vCPUs (Intel Xeon).", "r²SCAN single point with force-theorem magnetic anisotropy, continued from the converged state, 2 runs (10 atoms, 256 k-points, spin-polarised): 1.7 min and 7.5 min (2,048-point k-mesh for the non-self-consistent bands) on 4 vCPUs (Intel Xeon).", "Together these used 40 vCPU-minutes."]}}